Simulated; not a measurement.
{"formula": "HfW2O8", "space_group": "P2_13", "property": "point defect", "of": {"defect": "Nb on Hf's site"}, "method": {"name": "HSE06 supercell at one k-point, with the atoms held where r²SCAN left them after a search in PBEsol, and corrected for its size", "program": "VASP 6.6.1, with our DFT code for the band gap and the permittivities, and pydefect 0.10.1 for the correction"}, "notes": ["Each charge's spin was chosen at a k-point that splits degenerate levels, and in PBEsol unless another came close there, so a higher one may be the true one. Only the nearest neighbours are listed, so longer bonds may be left out.", "The remaining notes are on the crystal's structure and ground state.", "In a wide-gap oxide of Ti, V, Nb, Ta, Mo or W, the gap in r²SCAN is typically 0 to 15% below the measured edge of absorption, by our tests."], "caution": "Some of these results are doubtful; see the notes after them.", "values": {"host_band_gap_eV": 5.44, "stable_charges": [1, 0, -1, -2], "transition_levels": [{"charges": "+1/0", "above_valence_band_eV": 3.6, "below_conduction_band_eV": 1.84}, {"charges": "0/-1", "above_valence_band_eV": 4.54, "below_conduction_band_eV": 0.9}, {"charges": "-1/-2", "above_valence_band_eV": 5.39, "below_conduction_band_eV": 0.05}]}, "structure": {"cell": {"a": 9.171}, "sites": [["Hf", "4a", 0.2515, 0.2515, 0.2515], ["W", "4a", 0.5913, 0.5913, 0.5913], ["W", "4a", 0.8509, 0.8509, 0.8509], ["O", "4a", 0.4834, 0.4834, 0.4834], ["O", "4a", 0.7418, 0.7418, 0.7418], ["O", "12b", 0.038, 0.8069, 0.8178], ["O", "12b", 0.0446, 0.3028, 0.188]], "relaxed_in": "r²SCAN", "starting_structure": "a calculated one from the Materials Project"}, "ground_state": {"method": "r²SCAN", "program": "our DFT code", "energy_above_hull_meV_per_atom": 40, "magnetic_order": "none"}, "notes_on_the_results": {"notes": ["Charges from +1 to −3 were calculated, in a supercell of 88 atoms whose images lie 13.0 Å apart. There, at one mean-value k-point, away from Γ, VASP relaxed 21 defect structures with PBEsol, and then, with r²SCAN, the best at each charge that the defect held. A relaxation stops, often at its first step in the second functional, once it is predicted to gain under 4 meV more in the first or 8 meV in the second, and that gain is counted. One that runs out of steps may have up to 50 meV left. The size correction (after Kumagai and Oba) uses a static permittivity of 10.3.", "VASP then ran HSE06 on five of the defect's structures and on the perfect cell, with the atoms held. Those are the states that were stable in r²SCAN or might become so, with any other spin that lay lowest in PBEsol but that neither of the two could hold, and the hybrid hasn't tested any other charge. The valence-band top is the perfect cell's highest level, moved by r²SCAN's step from its k-point to the true top, and the gap of 5.4 eV is HSE06's by our DFT code. These values leave out spin–orbit coupling, which narrows the ground state's gap by 0.07 eV.", "As the Fermi level rises through the gap, the defect's charge goes from +1 to 0, then −1, then −2. (+1/0) lies 3.60 eV above the valence-band top and 1.84 eV below the conduction-band bottom. (0/−1) lies 4.54 eV above the valence-band top and 0.90 eV below the conduction-band bottom. (−1/−2) lies 5.39 eV above the valence-band top and 0.05 eV below the conduction-band bottom.", "Counting from the valence-band top, the study from r²SCAN's energies, in the same gap, has (+1/0) at 3.70 eV; (0/−1) at 4.46 eV; (−1/−2) at 5.11 eV.", "At a charge of +1, it has 6 O at 1.94 to 2.05 Å, where Hf had 6 O at 2.04 to 2.09 Å. At a charge of 0, with one unpaired electron and 72% of the atoms' spin on one Nb, it has 6 O at 2.00 to 2.08 Å, where Hf had 6 O at 2.04 to 2.09 Å. At a charge of −1, with two unpaired electrons and 62% of the atoms' spin on one Nb, it has 6 O at 2.04 to 2.09 Å, where Hf had 6 O at 2.04 to 2.09 Å. At a charge of −2, with three unpaired electrons and 50% of the atoms' spin on one Nb, it has 6 O at 2.09 Å, where Hf had 6 O at 2.04 to 2.09 Å.", "In HSE06 some of the charge is in a band at a charge of −3, so that state is left out.", "Where Nb has a partly filled d or f shell, its levels are less sure, since its structures and spins come from semilocal functionals, and a hybrid too can misplace such a shell. That near the conduction-band bottom, and at so high a charge, (−1/−2) may not lie in the gap at all, given the error of the correction for the cell's size.", "In the study in r²SCAN, the last electron at a charge of −2 is bound hardly more deeply, if at all, than one that traps itself in the perfect crystal, which gains 0.66 eV with its self-interaction avoided. So it may belong or pass to the host, and that charge may not be stable. In such a compound of W, HSE06's gap may be too wide as well as too narrow, and the levels' depths err with it."], "on_the_method": {"known_error": "Twenty donors' levels were 0.13 eV from measured ones on average, but the eight deeper than 0.1 eV were 0.3 off and the worst 1.2."}}, "run_times": {"this_property": ["Our DFT code, HSE06 single point with band energies (44 atoms, 2×2×2 k-mesh, bands at 1 k-point): 3.5 min on 16 vCPUs (AMD EPYC).", "Our DFT code, r²SCAN single point with band energies (44 atoms, 32 k-points, bands at 4 k-points): 16 s on 16 vCPUs (AMD EPYC).", "Our DFT code, r²SCAN DFPT Γ-point phonons, permittivity and Born charges with their ground state (44 atoms, 3×3×3 k-mesh, further k-points of its own for the field's response): 4.9 min on 16 vCPUs (AMD EPYC).", "pydefect, finite-size charge corrections, 28 runs: 2 to 3 s each on 4 vCPUs (AMD EPYC), summing to 62 s.", "Its runs, timed or not, include those on the perfect crystal, and the semilocal search for the defect's structures."]}}